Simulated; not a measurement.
{"formula": "C12H9BrN2O2S", "space_group": "P-1", "property": "refractive index and optical absorption", "method": {"name": "r²SCAN+rVV10 by independent particles, moved to HSE06's gap, without excitons, local fields, phonons or spin–orbit coupling", "program": "dft", "known_error": "In our tests on three crystals of molecules or rare-gas atoms the refractive index was 6 to 9% too high, partly because their relaxed cells are denser than the measured ones."}, "notes": ["Local fields, which are strong in a molecule or a molecular ion, would lower the index most along its bonds, and can halve the birefringence, though they hardly changed a carbonate's.", "The onsets rest on HSE06's gap, which is too narrow in such crystals, and leave out excitons, which lower a real edge and so take back much of that error, or reverse it. In our two tests, that gap lay 0.3 and 0.4 eV above the measured edge of absorption.", "Coordinates of k are in the reciprocal axes of the conventional cell.", "The remaining notes are on the crystal's structure and ground state.", "In a crystal of molecules, the gap in r²SCAN+rVV10 was typically 35 to 45% narrower than by G₀W₀ in our tests."], "values": {"refractive_index_at_long_wavelengths": 1.87, "electronic_permittivity": 3.51, "refractive_index_at_589_nm": 1.95, "refractive_index_at_589_nm_by_polarisation": {"at 31° from b": 1.59, "at 32° from a": 1.97, "at 25° from c": 2.24}, "birefringence_at_long_wavelengths": 0.535, "birefringence_at_589_nm": 0.647, "abbe_number": 14, "onset_of_direct_absorption_at_1_per_μm_eV": 3.53, "onset_above_band_gap_eV": 0.13, "onset_of_direct_absorption_at_10_per_μm_eV": 3.63, "direct_absorption_at_589_nm_per_μm": 0, "efficiency_of_an_ideal_solar_cell_0.5_μm_thick_by_direct_absorption_percent": 1.1}, "structure": {"cell": {"a": 7.267, "b": 7.972, "c": 10.074, "alpha": 99.19, "beta": 88.73, "gamma": 91.43}, "sites": [["C", "2i", 0.0018, 0.1367, 0.3813], ["C", "2i", 0.0226, 0.1821, 0.1484], ["C", "2i", 0.0447, 0.5907, 0.3187], ["C", "2i", 0.0499, 0.743, 0.0839], ["C", "2i", 0.0804, 0.8543, 0.7393], ["C", "2i", 0.1034, 0.3536, 0.8827], ["C", "2i", 0.1058, 0.4243, 0.765], ["C", "2i", 0.1911, 0.1629, 0.3965], ["C", "2i", 0.1947, 0.6872, 0.2851], ["C", "2i", 0.1976, 0.7663, 0.1729], ["C", "2i", 0.2137, 0.2052, 0.165], ["C", "2i", 0.2963, 0.1972, 0.2875], ["H", "2i", 0.046, 0.5265, 0.4053], ["H", "2i", 0.0837, 0.8885, 0.5345], ["H", "2i", 0.2061, 0.8585, 0.9575], ["H", "2i", 0.2279, 0.8741, 0.7492], ["H", "2i", 0.2262, 0.4985, 0.7423], ["H", "2i", 0.2543, 0.1565, 0.4918], ["H", "2i", 0.3349, 0.4931, 0.9582], ["H", "2i", 0.317, 0.8407, 0.1496], ["H", "2i", 0.4437, 0.219, 0.2951], ["O", "2i", 0.3557, 0.0889, 0.9312], ["O", "2i", 0.471, 0.6858, 0.919], ["N", "2i", 0.0762, 0.8115, 0.9661], ["N", "2i", 0.2511, 0.3922, 0.9716], ["S", "2i", 0.355, 0.2413, 0.0302], ["Br", "2i", 0.4075, 0.7058, 0.3938]], "relaxed_in": "r²SCAN+rVV10", "starting_structure": "a measured one from the Crystallography Open Database"}, "ground_state": {"method": "r²SCAN+rVV10", "program": "dft", "energy_above_hull_meV_per_atom": 297, "magnetic_order": "none"}, "notes_on_the_results": {"notes": ["Every transition is moved up by 0.71 eV, which makes the least direct gap 3.52 eV, as in HSE06. The band gap in HSE06 is 3.40 eV, and without phonons nothing is absorbed between the two.", "The transition across r²SCAN+rVV10's least direct gap, at a point near k = (0.08, −0.42, 0.36), is weak: its Kane energy 2|p|²/m is 0.03 eV, as a mean over polarisations. The first transition at that point whose mean Kane energy is 1 eV or more lies 1.03 eV higher.", "Some polarisation reaches 1 per μm at 3.52 eV, and at 3.99 eV all of them do, a spread of 0.46 eV. The first polarisation lies at 41° from a and the last at 33° from b, 72° apart.", "Up to 11 eV, the mean ε₂, smoothed by 0.1 eV, has 5 peaks, of which the lowest in energy and the most prominent are 3.4 at 4.4 eV, 3.0 at 5.3 eV, 3.5 at 6.1 eV and 2.6 at 9.1 eV.", "The remaining notes are on the crystal's structure and ground state.", "Its volume ends 6% smaller than in the measured structure from which it began. The calculation leaves out thermal and zero-point expansion."]}, "run_times": {"this_property": ["HSE06 single point with band energies (54 atoms, 18 k-points, bands at 8 k-points): 61 s on 32 vCPUs (Intel Xeon).", "r²SCAN+rVV10 single point with independent-particle optics (54 atoms, 32 k-points, 8-point k-mesh for the optics, 228 bands, k·p interpolation between the k-points): 55 s on 16 vCPUs (Intel Xeon).", "r²SCAN+rVV10 single point with independent-particle optics (54 atoms, 32 k-points, 1 k-point for the optics, 77 empty bands): 39 s on 16 vCPUs (Intel Xeon).", "Together these used 58 vCPU-minutes."]}}